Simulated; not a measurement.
{"formula": "C4H4N2O10V4Zn", "space_group": "Cmcm", "property": "refractive index and optical absorption", "method": {"name": "r²SCAN+rVV10 by independent particles, moved to HSE06's gap, without excitons, local fields, phonons or spin–orbit coupling", "program": "dft", "known_error": "We have no test on magnets, and in our tests on 54 other crystals with direct gaps over 1.2 eV, it missed the refractive index measured below the gap by 3% on average."}, "notes": ["In a magnet one shift for all transitions is crude, and those within an ion's own shell, which colour many such crystals, are missing.", "HSE06 can hold up moments and open a false gap in a compound that is really a metal, as many with one d electron or a mixed valence are.", "The onsets share the error of HSE06's gap. In our tests on seven magnetic oxides of Ti or V, HSE06's gap was 0.9 to 2.2 eV wider than the measured one.", "Coordinates of k are in the reciprocal axes of the conventional cell.", "The remaining notes are on the crystal's structure and ground state.", "Without a U, the gap in r²SCAN+rVV10 of a compound with moments on an open d shell can be several times too narrow.", "r²SCAN+rVV10 can choose the wrong magnetic order, or give one to a crystal that really has none."], "caution": "The crystal's structure or ground state is in some doubt; see the notes after the results.", "values": {"refractive_index_at_long_wavelengths": 2.3, "electronic_permittivity": 5.39, "refractive_index_at_589_nm": 2.43, "refractive_index_at_589_nm_by_polarisation": {"along a": 2.15, "along b": 2.25, "along c": 2.89}, "birefringence_at_long_wavelengths": 0.727, "birefringence_at_589_nm": 0.737, "abbe_number": null, "onset_of_direct_absorption_at_1_per_μm_eV": 1.67, "onset_above_band_gap_eV": 0.05, "onset_of_direct_absorption_at_10_per_μm_eV": 1.67, "direct_absorption_at_589_nm_per_μm": 19, "efficiency_of_an_ideal_solar_cell_0.5_μm_thick_by_direct_absorption_percent": 28.2}, "structure": {"cell": {"a": 14.222, "b": 6.898, "c": 11.493}, "sites": [["Zn", "4c", 0, 0.1845, 0.25], ["V", "16h", 0.2111, 0.137, 0.1041], ["C", "8f", 0, 0.2152, 0.6501], ["C", "8f", 0, 0.4157, 0.6509], ["O", "8g", 0.2465, 0.6185, 0.25], ["O", "16h", 0.0996, 0.1847, 0.1192], ["O", "16h", 0.225, 0.1301, 0.5694], ["N", "4c", 0, 0.4859, 0.25], ["N", "4c", 0, 0.8829, 0.25], ["H", "8f", 0, 0.1337, 0.5696], ["H", "8f", 0, 0.5021, 0.5729]], "relaxed_in": "r²SCAN+rVV10", "starting_structure": "a measured one from the Crystallography Open Database"}, "ground_state": {"method": "r²SCAN+rVV10", "program": "dft", "energy_above_hull_meV_per_atom": 130, "magnetic_order": "ferromagnetic", "kind_of_order_is_decided_in_this_method": false}, "notes_on_the_results": {"notes": ["Every transition is moved up by 0.76 eV, which makes the least direct gap 1.67 eV, as in HSE06. The band gap in HSE06 is 1.61 eV, and without phonons nothing is absorbed between the two.", "The transition across r²SCAN+rVV10's least direct gap, at a point near k = (0.95, 0.02, 0.43), is weak: its Kane energy 2|p|²/m is 0.32 eV, as a mean over polarisations (0.00 along a, 0.00 along b and 0.94 along c). Several states lie at each end, and the Kane energy is summed over those at one end. No transition at that point up to 3.0 eV higher has a mean Kane energy of 1 eV. But absorption is strong just above that gap, so the transition across the least direct gap doesn't describe the edge.", "Some polarisation reaches 1 per μm at 1.67 eV, and at 2.32 eV all of them do, a spread of 0.66 eV. By axis, it is first reached at 2.32 eV along a, 2.11 eV along b and 1.67 eV along c.", "Up to 9 eV, the mean ε₂, smoothed by 0.1 eV, has peaks of 6.0 at 1.8 eV, 5.4 at 5.1 eV, 5.4 at 6.2 eV and 4.3 at 8.0 eV.", "Light of 589 nm lies above the direct gap, so the index there is the real part of a complex one, which we haven't tested and which can change fast with the wavelength. The mean index doesn't rise from 656 nm to 486, where it is 2.56 and 1.77, so it has no Abbe number.", "The mean indices, the absorption, its onsets and the efficiency are from n and k averaged over the three principal polarisations, whose permittivities are the eigenvalues of the complex tensor. The electronic permittivity is the mean of those eigenvalues in the static limit, and so needn't be the mean index squared. At 589 nm the three polarisations have indices of 2.15, 2.25 and 2.89, and coefficients 4πk/λ of 0.22, 0.92 and 57 per μm. Where the polarisations differ much, a real film or powder can be far from their mean, depending on its grains' size and orientation.", "Sunlight (AM1.5G) offers 25.1 mA/cm² above the band gap of 1.61 eV, of which a film 500 nm thick on a mirror, with no reflection at its front, absorbs 23.4 by direct transitions. With only the radiative loss of a perfect absorber with that gap, a film's efficiency would be 28.2%.", "The remaining notes are on the crystal's structure and ground state.", "The magnetic order is undecided, since the lowest states are too close to rank with confidence."]}, "run_times": {"this_property": ["HSE06 single point with band energies (50 atoms, 18 k-points, bands at 7 k-points, spin-polarised): 77 s on 32 vCPUs (AMD EPYC).", "r²SCAN+rVV10 single point with independent-particle optics (50 atoms, 80 k-points, 40-point k-mesh for the optics, 326 bands, k·p interpolation between the k-points, spin-polarised): 2.6 min on 16 vCPUs (AMD EPYC).", "r²SCAN+rVV10 single point with independent-particle optics (50 atoms, 80 k-points, 1 k-point for the optics, 101 empty bands, spin-polarised): 1.8 min on 16 vCPUs (AMD EPYC).", "Together these used 1.9 vCPU-hours."]}}